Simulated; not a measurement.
{"formula": "K2TbDyS4", "space_group": "P2/m", "property": "relaxed structure and formation energy", "method": {"name": "r²SCAN+rVV10", "program": "our DFT code"}, "notes": ["A learned potential took the relaxation's first steps, and DFT finished it. No distortion of lower symmetry was looked for, except any that an order of spins or orbitals brings, so the crystal may be unstable against one.", "The hull is built from a list of measured and predicted phases of these elements, in the same method. Most of those were relaxed by a learned potential and then loosely by DFT, which in a few left the potential's cell as it was.", "A label such as K1 counts that element's sites, in the structure's order.", "The formation energy is relative to bcc K, hcp Tb (taken without spin, though weak 5d moments would lower that metal by about 20 meV per atom in r²SCAN with 4f frozen), hcp Dy (taken without spin, though weak 5d moments would lower that metal by about 20 meV per atom in r²SCAN with 4f frozen) and orthorhombic S₈.", "Our list of phases has no other structure of this formula, so none was compared.", "Tb and Dy are calculated as trivalent, with their 4f electrons held in the core, so those moments and levels are left out. Their PAW files are pslibrary's, regenerated with an added f projector that was set by agreement with VASP.", "Holding 4f in the core leaves false steps in formation energy from one lanthanide to the next. The energy above the hull mostly cancels these steps. A frozen 4f shell overstates the lanthanides' contraction. In our r²SCAN tests against measured cells, insulators' volumes were typically 2% too large with Pr or Nd and 1 to 2% too small with Dy to Tm, against 0.5% too large with Y, La or Lu.", "The gap in r²SCAN+rVV10 is usually too narrow, but the 4f levels that are left out, above all Pr's and Tb's, can really lie inside a wide gap, and make the real one narrower still."], "structure": {"cell": {"a": 6.974, "b": 4.026, "c": 7.631, "beta": 107.74}, "sites": [["K", "1a", 0, 0, 0], ["K", "1e", 0.5, 0.5, 0], ["Tb", "1f", 0, 0.5, 0.5], ["Dy", "1g", 0.5, 0, 0.5], ["S", "2m", 0.2361, 0, 0.7049], ["S", "2n", 0.2663, 0.5, 0.2956]], "relaxed_in": "r²SCAN+rVV10", "before_relaxation": {"source": "a calculated one from the Alexandria database", "space_group": "P2/m", "cell": {"a": 7.035, "b": 4.062, "c": 7.733, "beta": 107.63}, "sites": [["K", "1a", 0, 0, 0], ["K", "1e", 0.5, 0.5, 0], ["Tb", "1f", 0, 0.5, 0.5], ["Dy", "1g", 0.5, 0, 0.5], ["S", "2m", 0.235, 0, 0.7023], ["S", "2n", 0.2672, 0.5, 0.2982]]}}, "values": {"formation_energy_eV_per_atom": -2.204, "energy_above_hull_meV_per_atom": 0, "band_gap_eV": 2.6, "gap_is_direct": true, "least_direct_gap_eV": 2.6, "density_g_per_cm3": 4.29, "volume_Å3_per_atom": 25.51, "magnetic_order_without_4f_moments": "none", "dimensions_of_bonding": 3, "is_polar": false, "nearest_neighbours_Å": {"Dy–S": 2.75, "Tb–S": 2.76, "K–S": 3.16}, "neighbours": {"K1": "6 S at 3.17 Å [KS₆ octahedron, angles 79 to 101°]", "K2": "6 S at 3.16 Å [KS₆ octahedron, angles 79 to 101°]", "Tb": "6 S (4 at 2.76 and 2 at 2.77 Å) [TbS₆ octahedron, angles 86 to 94°]", "Dy": "6 S (2 at 2.75 and 4 at 2.76 Å) [DyS₆ octahedron, angles 86 to 94°]", "S1": "1 Dy at 2.75 Å, 2 Tb at 2.76 Å and 3 K (2 at 3.16 and 1 at 3.17 Å)", "S2": "2 Dy at 2.76 Å, 1 Tb at 2.77 Å and 3 K (1 at 3.16 and 2 at 3.17 Å)"}, "lowest_mixture_of_other_formulas": [{"formula": "KDyS2", "space_group": "R-3m", "share_of_atoms": 0.5, "formation_energy_eV_per_atom": -2.206, "structure_is_from": "the Materials Project"}, {"formula": "KTbS2", "space_group": "R-3m", "share_of_atoms": 0.5, "formation_energy_eV_per_atom": -2.202, "structure_is_from": "the Materials Project"}], "energy_above_that_mixture_meV_per_atom": 0}, "notes_on_the_results": {"notes": ["Through its 6 S, Tb shares edges with 2 Tb and 4 Dy. Through its 6 S, Dy shares edges with 4 Tb and 2 Dy. That count leaves out K.", "No moments survive from a start with parallel spins.", "The band gap is direct, at Γ. The conduction bands are as low at the zone-boundary point k = (0.5, 0.5, −0.5), to within 0.01 eV. Here k is in the reciprocal axes of the conventional cell."], "on_the_method": {"known_error": "On compounds with a large volume per atom in our tests, it missed measured formation enthalpies by 0.06 eV per atom and volumes by 1.7% on average. Its competing phases and elements may have used any of our builds. Put on one zero, their energies agreed within 0.13 meV per atom in nine of ten, but about one magnetic run in fifty ended in another state."}}, "run_times": {"relaxation_and_ground_state": ["The learned potential PET-OMat, first guess at the structure, which DFT may not use (8 atoms): 9 s on 4 vCPUs (AMD EPYC).", "Our DFT code, r²SCAN+rVV10 single point, 2 runs (8 atoms): 17 s (200 k-points) and 20 s (50 k-points, spin-polarised) on 4 vCPUs (Intel Xeon).", "Our DFT code, r²SCAN+rVV10 relaxation (8 atoms, 50 k-points, 5 steps): 16 s on 4 vCPUs (Intel Xeon).", "Our DFT code, r²SCAN+rVV10 single point with band energies (8 atoms, 50 k-points, bands at 114 k-points): 7 s on 16 vCPUs (Intel Xeon).", "Our DFT code, r²SCAN+rVV10 single point with band energies (8 atoms, 50 k-points, bands at 10 k-points): 10 s on 4 vCPUs (Intel Xeon).", "Together these used 6.7 vCPU-minutes."]}}